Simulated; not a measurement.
{"material": "amorphous Co₇₄B₂₁Cr₅", "nominal_atomic_percent": {"B": 21.0, "Co": 74.0, "Cr": 5.0}, "how_its_cells_were_made": "The learned potential PET-OMat-S 1.0 cooled 4 melts of about 100 atoms (starting temperature 2500 to 2700 K) at 68 to 74 K/ps, with its pressure corrected to DFT's, to 45% of their starting temperature, and then to 300 K in a few ps. VASP, in r²SCAN at one k-point, with collinear spin from a ferromagnetic start, then relaxed each glass's atoms and volume at 0 K. So fast a quench leaves more disorder than a real glass has, and the composition may really crystallise or unmix.", "cell": "Number 2 of 4. One cell's values scatter about the glass's.", "atoms_in_the_cell": {"B": 21, "Co": 75, "Cr": 5}, "structure": {"method": "A learned potential's quench, relaxed in r²SCAN by VASP.", "cubic_cell_side_angstrom": 9.966, "positions_angstrom": {"B": [[3.35, 9.27, 1.88], [4.36, 6.79, 6.26], [8.73, 7.39, 7.43], [7.61, 8.87, 1.24], [9.62, 6.94, 4.47], [7.75, 2.2, 2.38], [3.24, 1.23, 8.12], [3.12, 6.38, 2.58], [0.48, 0.52, 2.83], [6.95, 5.81, 9.6], [3.5, 1.72, 4.15], [9.51, 2.18, 3.21], [2.67, 6.55, 9.09], [0.51, 3.69, 2.41], [4.91, 4.16, 5.3], [1.49, 4.72, 9.08], [1.91, 7.63, 7.92], [1.38, 9.65, 5.75], [7.68, 2.99, 8.24], [8.05, 4.29, 4.82], [7.92, 9.48, 9.48]], "Co": [[8.76, 7.83, 2.62], [5.26, 6.05, 3.05], [0.06, 3.08, 8.91], [0.8, 1.42, 7.1], [7.95, 2.25, 4.59], [2.51, 5.95, 7.05], [8.36, 4.93, 8.46], [4.66, 9.93, 4.45], [0.48, 1.34, 4.83], [6.18, 5.97, 5.3], [8.27, 5.82, 1.16], [6.86, 0.11, 5.21], [7.77, 6.0, 3.64], [4.17, 3.44, 3.33], [1.34, 1.04, 9.29], [4.73, 5.1, 7.13], [6.35, 3.9, 3.8], [1.11, 5.53, 5.18], [1.86, 0.55, 1.4], [4.88, 0.11, 7.22], [3.94, 7.51, 0.99], [2.23, 9.52, 7.62], [6.99, 1.57, 6.91], [0.14, 8.94, 4.24], [3.0, 1.1, 6.0], [9.75, 1.98, 1.24], [5.5, 9.46, 1.79], [9.61, 9.54, 0.83], [0.05, 4.59, 0.63], [6.75, 3.9, 6.46], [8.12, 7.49, 9.36], [3.48, 4.62, 9.05], [5.99, 3.97, 8.99], [2.01, 3.25, 0.79], [5.62, 8.22, 5.87], [1.85, 7.31, 4.22], [3.16, 8.39, 5.75], [5.07, 6.16, 9.55], [0.05, 7.22, 0.73], [3.99, 8.0, 3.42], [5.71, 2.59, 1.27], [0.17, 5.86, 2.78], [8.52, 3.94, 2.63], [6.46, 7.23, 1.39], [0.65, 4.42, 7.08], [6.62, 6.64, 7.57], [2.16, 4.69, 3.07], [5.93, 8.69, 9.48], [9.84, 8.98, 8.37], [6.07, 1.3, 9.01], [8.72, 1.19, 8.68], [6.29, 4.76, 1.47], [9.02, 0.07, 6.17], [1.99, 5.91, 0.85], [4.65, 2.67, 7.46], [7.39, 0.88, 0.92], [3.64, 5.75, 4.74], [0.09, 3.69, 4.55], [3.9, 1.29, 2.16], [8.05, 7.87, 5.46], [7.89, 3.24, 0.29], [1.61, 8.14, 2.19], [7.28, 9.11, 7.56], [3.98, 4.7, 1.37], [0.56, 7.72, 6.35], [6.09, 1.35, 3.19], [2.34, 9.94, 3.81], [8.97, 2.91, 6.6], [5.26, 2.14, 5.29], [8.77, 5.66, 6.11], [1.79, 2.29, 3.07], [2.3, 3.01, 7.95], [0.39, 6.41, 8.52], [6.49, 8.22, 3.59], [3.95, 2.37, 9.79]], "Cr": [[2.74, 3.5, 5.48], [3.84, 9.89, 9.77], [1.94, 8.47, 9.82], [8.33, 0.2, 3.09], [4.14, 7.79, 8.08]]}}, "density": {"method": "The volume that VASP's r²SCAN gave after the learned potential's quench.", "known_error": "Against 31 measured amorphous metals it was 3% high on average, and its root-mean-square error in a change was 9%.", "g_per_cm3": 8.23}}